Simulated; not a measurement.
{"formula": "Hf2TaNbC4", "space_group": "P2/m", "property": "orbital make-up of the electronic states", "method": {"name": "r²SCAN, with Löwdin's projections of the states", "program": "our DFT code", "known_error": "In our tests on 61 crystals, our DFT code and VASP agreed within 0.05 eV on a centre and 1 point on a share nine times in ten, but another choice of orbitals often changes a share by 10 to 60% of itself, and typically moves a centre by 0.1 eV, or by 0.3 for an early metal's d and 0.7 for a metal's p."}, "notes": ["Our DFT code projects the states on free atoms' orbitals, made orthogonal by Löwdin's method, and our own script averages over energy, so counts and shares are approximate.", "A shell's centre is the mean energy of the middle 80% of its filled states, over all its element's atoms, and its marks are the means around their 10% and 90% points. Its count includes its share of the bonds, so a formally empty shell has one too.", "Energies are from the Fermi level, and states are counted down to −17 eV. A shell may have gaps between its marks, so its centre is a mean and needn't be a level. Weight in a distant band can pull a mark far out, and the centre too.", "Densities of states are of both spins, and are converged to about 5%, except beside narrow peaks and in dips. Those at the Fermi level are averaged over about 0.1 eV, so beside a steep edge they take in its tail.", "The rest of the states lies in shells that aren't named, such as most elements' outer s, or in no orbital, as between the atoms. Most metals' empty p shells aren't projected on, so their neighbours' counts and shares take in part of that weight.", "These states are calculated without spin–orbit coupling, which would split Hf 5d and Ta 5d."], "values": {"filled_shells": {"Hf 5d": {"electrons_per_atom": 2.8, "centre_eV": null, "lower_mark_eV": null, "upper_mark_eV": -1.8}, "Ta 5d": {"electrons_per_atom": 3.6, "centre_eV": null, "lower_mark_eV": null, "upper_mark_eV": -1.6}, "Nb 4d": {"electrons_per_atom": 3.8, "centre_eV": null, "lower_mark_eV": null, "upper_mark_eV": -1.3}, "C 2p": {"electrons_per_atom": 3.3, "centre_eV": -4.03, "lower_mark_eV": -6.1, "upper_mark_eV": -1.8}}, "states_at_the_fermi_level_per_eV_per_atom": 0.3, "mean_states_per_eV_per_atom_in_ranges_from_the_fermi_level": {"−1.5 to 0 eV": 0.19, "−0.3 to 0 eV": 0.29, "0 to 0.3 eV": 0.28, "0 to 1.5 eV": 0.3}, "shares_at_the_fermi_level_percent": {"Nb 4d": 28, "C 2p": 27, "Hf 5d": 21, "Ta 5d": 20, "the rest": 4}, "states_at_the_fermi_level_per_eV_per_atom_of_its_element": {"Hf 5d": 0.25, "Ta 5d": 0.47, "Nb 4d": 0.68, "C 2p": 0.17}}, "structure": {"cell": {"a": 5.567, "b": 3.213, "c": 5.582, "beta": 109.46}, "sites": [["Hf", "1a", 0, 0, 0], ["Hf", "1e", 0.5, 0.5, 0], ["Ta", "1f", 0, 0.5, 0.5], ["Nb", "1g", 0.5, 0, 0.5], ["C", "2m", 0.2454, 0, 0.7412], ["C", "2n", 0.2511, 0.5, 0.2579]], "relaxed_in": "r²SCAN", "starting_structure": "a calculated one from the Alexandria database"}, "ground_state": {"method": "r²SCAN", "program": "our DFT code", "energy_above_hull_meV_per_atom": 0, "magnetic_order": "none"}, "notes_on_the_results": {"notes": ["Part of Hf 5d lies far down, among the s bands, which pull its lower mark down to −11.3 eV, and can pull its centre too, which comes out at −4.70 eV, so neither is given as a value.", "Part of Ta 5d lies far down, among the s bands, which pull its lower mark down to −10.6 eV, and can pull its centre too, which comes out at −4.72 eV, so neither is given as a value.", "Part of Nb 4d lies far down, among the s bands, which pull its lower mark down to −10.1 eV, and can pull its centre too, which comes out at −4.47 eV, so neither is given as a value.", "Within 1.5 eV of the Fermi level the density of states, per eV and atom and averaged over about 0.1 eV, is highest (0.33) at the upper end of that range. Within 1.5 eV of the Fermi level it is lowest (0.12) at −1.40 eV."]}, "run_times": {"this_property": ["Our DFT code, r²SCAN single point with density of states (8 atoms, 539 k-points, 3,380-point k-mesh for the density of states): 27 s on 16 vCPUs (AMD EPYC)."]}}